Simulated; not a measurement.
{"formula": "Na3CaEu2BiSb2", "space_group": "Amm2", "property": "Bader charges", "method": {"name": "r²SCAN+rVV10, with Bader's analysis of the density", "program": "our DFT code", "known_error": "In our tests on over 100 crystals, our DFT code's and VASP's mean charges of an element differed by 0.01 e in the median, and by about 0.3 e at most, in perchlorates, where our DFT code's match a calculation with all the electrons."}, "notes": ["A Bader charge is not an oxidation state: in a salt it's usually smaller, and in an alloy it also counts how the atoms share the space.", "Our own script averages the atoms' charges, and gives any maximum of the density on a bond between two like atoms of a non-metal or metalloid to those atoms.", "The values leave out spin–orbit coupling.", "The remaining notes are on the crystal's structure and ground state.", "r²SCAN can make the volume of a compound of divalent Eu 5% too small.", "r²SCAN puts europium's filled 4f states too high, so the real gap may be much wider than r²SCAN's.", "The ground state's two gaps alone don't show whether spin–orbit coupling has inverted the bands.", "With spin–orbit coupling a gap in r²SCAN+rVV10 is usually too narrow, unless the bands are inverted, so it needn't be nearer the real one than the gap without.", "r²SCAN+rVV10 can choose the wrong magnetic order, or give one to a crystal that really has none."], "caution": "The crystal's structure or ground state is in some doubt; see the notes after the results.", "structure": {"cell": {"a": 4.78, "b": 13.905, "c": 8.116}, "sites": [["Na", "2a", 0, 0, 0], ["Na", "4d", 0, 0.1223, 0.3672], ["Ca", "2b", 0.5, 0, 0.6634], ["Eu", "4e", 0.5, 0.2114, 0.032], ["Bi", "2b", 0.5, 0, 0.2476], ["Sb", "4d", 0, 0.1643, 0.7429]], "relaxed_in": "r²SCAN+rVV10", "starting_structure": "a calculated one from the Open Quantum Materials Database"}, "values": {"mean_charges_e": {"Na": 0.77, "Ca": 1.4, "Eu": 1.25, "Bi": -2.08, "Sb": -2.06}, "mean_basin_volumes_Å3": {"Na": 10.0, "Ca": 17.3, "Eu": 25.3, "Bi": 61.5, "Sb": 55.2}}, "ground_state": {"method": "r²SCAN+rVV10", "program": "our DFT code", "energy_above_hull_meV_per_atom": 2, "magnetic_order": "antiferromagnetic", "kind_of_order_is_decided_in_this_method": false}, "notes_on_the_results": {"notes": ["The remaining notes are on the crystal's structure and ground state.", "The magnetic order is undecided, since the lowest states are too close to rank with confidence.", "The gap depends on the order: in r²SCAN+rVV10 and on the same k-points, another state, with a net moment of 14.0 μB per formula unit, has no gap."]}, "run_times": {"this_property": ["Our DFT code, r²SCAN+rVV10 single point with Bader charges (18 atoms, 162 k-points, spin-polarised): 1.8 min on 16 vCPUs (Intel Xeon)."]}}